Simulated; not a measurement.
{"formula": "Co2Fe3Nb(PO4)6", "space_group": "R3", "property": "electric field gradients and quadrupole couplings", "method": {"name": "r²SCAN+U (U = 2.3 eV on Co and 2.5 eV on Fe)", "program": "dft", "known_error": "In our tests on 74 crystals, none a known magnet or with a U, 83 quadrupole couplings lay typically 10% from the measured ones, but small ones can be far off, and in four salts with nearly degenerate d orbitals Fe's Mössbauer splittings were mostly 1.6 to 3 times too large."}, "notes": ["The gradients are for atoms at rest. Vzz is the tensor's principal value of largest size. A coupling is the size of eQVzz/h, for the isotope's tabulated quadrupole moment Q (Stone, IAEA, INDC(NDS)-0833, 2021). A site's number counts its element's sites in the structure's order.", "The remaining notes are on the crystal's structure and ground state.", "In our tests on oxides, the gap in r²SCAN with a U missed measured ones by 0.5 eV on average, and was about as often too wide as too narrow.", "r²SCAN+U can choose the wrong magnetic order, or give one to a crystal that really has none."], "caution": "Some of these results are doubtful; see the notes after them.", "values": {"sites": {"Co1": {"Vzz_1e21_V_per_m2": -7.19, "asymmetry": 0.99, "isotope": "59Co", "quadrupole_coupling_size_MHz": 73.0, "highest_NQR_line_MHz": 14.0}, "Co2": {"Vzz_1e21_V_per_m2": -7.37, "asymmetry": 0.96, "isotope": "59Co", "quadrupole_coupling_size_MHz": 74.9, "highest_NQR_line_MHz": 14.5}, "Fe1": {"Vzz_1e21_V_per_m2": 1.48, "asymmetry": 0.18}, "Fe2": {"Vzz_1e21_V_per_m2": 1.27, "asymmetry": 0.24}, "Fe3": {"Vzz_1e21_V_per_m2": 1.33, "asymmetry": 0.2}, "Nb": {"Vzz_1e21_V_per_m2": -1.01, "asymmetry": 0.35, "Vzz_axis": "at 43° to its shortest bond (to O)", "isotope": "93Nb", "quadrupole_coupling_size_MHz": 7.78, "highest_NQR_line_MHz": 1.28}, "P1": {"Vzz_1e21_V_per_m2": 2.96, "asymmetry": 0.37}, "P2": {"Vzz_1e21_V_per_m2": 4.0, "asymmetry": 0.38}, "O1": {"Vzz_1e21_V_per_m2": 10.3, "asymmetry": 0.11, "isotope": "17O", "quadrupole_coupling_size_MHz": 6.39, "highest_NQR_line_MHz": 1.91}, "O2": {"Vzz_1e21_V_per_m2": 9.2, "asymmetry": 0.08, "isotope": "17O", "quadrupole_coupling_size_MHz": 5.69, "highest_NQR_line_MHz": 1.71}, "O3": {"Vzz_1e21_V_per_m2": 9.38, "asymmetry": 0.57, "isotope": "17O", "quadrupole_coupling_size_MHz": 5.81, "highest_NQR_line_MHz": 1.65}, "O4": {"Vzz_1e21_V_per_m2": 9.66, "asymmetry": 0.73, "isotope": "17O", "quadrupole_coupling_size_MHz": 5.98, "highest_NQR_line_MHz": 1.65}, "O5": {"Vzz_1e21_V_per_m2": 10.3, "asymmetry": 0.16, "isotope": "17O", "quadrupole_coupling_size_MHz": 6.37, "highest_NQR_line_MHz": 1.9}, "O6": {"Vzz_1e21_V_per_m2": 10.0, "asymmetry": 0.1, "isotope": "17O", "quadrupole_coupling_size_MHz": 6.2, "highest_NQR_line_MHz": 1.86}, "O7": {"Vzz_1e21_V_per_m2": 9.78, "asymmetry": 0.74, "isotope": "17O", "quadrupole_coupling_size_MHz": 6.05, "highest_NQR_line_MHz": 1.67}, "O8": {"Vzz_1e21_V_per_m2": 9.69, "asymmetry": 0.64, "isotope": "17O", "quadrupole_coupling_size_MHz": 6.0, "highest_NQR_line_MHz": 1.68}}}, "structure": {"cell": {"a": 8.597, "c": 20.653}, "sites": [["Co", "3a", 0, 0, -0.0009], ["Co", "3a", 0, 0, 0.4961], ["Fe", "3a", 0, 0, 0.1412], ["Fe", "3a", 0, 0, 0.3515], ["Fe", "3a", 0, 0, 0.639], ["Nb", "3a", 0, 0, 0.8518], ["P", "9b", 0.0043, 0.7095, 0.2457], ["P", "9b", 0.0341, 0.3669, 0.4093], ["O", "9b", 0.001, 0.803, 0.3072], ["O", "9b", 0.0109, 0.1944, 0.8035], ["O", "9b", 0.0104, 0.8307, 0.9185], ["O", "9b", 0.0207, 0.185, 0.4216], ["O", "9b", 0.1395, 0.4658, 0.3503], ["O", "9b", 0.144, 0.6794, 0.8517], ["O", "9b", 0.1667, 0.4861, 0.7378], ["O", "9b", 0.1693, 0.6864, 0.2374]], "relaxed_in": "r²SCAN+U (U = 2.3 eV on Co and 2.5 eV on Fe)", "starting_structure": "a calculated one from the Alexandria database"}, "ground_state": {"method": "r²SCAN+U", "program": "dft", "energy_above_hull_meV_per_atom": 27, "magnetic_order": "ferrimagnetic", "kind_of_order_is_decided_in_this_method": false}, "notes_on_the_results": {"notes": ["By Löwdin's projections, Nb's d orbitals hold 2.91 electrons, and dxy + dx²−y² − (dxz + dyz)/2 − dz² is +0.03, with z along the axis of Vzz. These counts move charge from anions to cations, so they compare only between sites with like neighbours, and to about 0.03 electron. A positive imbalance makes Vzz more positive, but uneven p orbitals, which aren't counted, often outweigh it.", "The gradients are those of the magnetic state, whose order, uneven filling of the orbitals or slight distortion can give a site a gradient or an asymmetry that the structure's symmetry forbids. Where it makes a site's atoms differ, the largest is given. Vzz runs from +3.86 to +4.00 at P2. An NQR line leaves out the hyperfine field of that order, which would split it.", "Where the asymmetry is near 1, Vzz's sign and axis say little.", "The remaining notes are on the crystal's structure and ground state.", "The magnetic order is undecided, since the lowest states are too close to rank with confidence.", "The electrons with a U may settle in several states, and this is the lowest that a search found in this cell."]}, "run_times": {"this_property": ["r²SCAN+U single point with electric field gradients (36 atoms, 90 k-points, spin-polarised): 2.5 min on 16 vCPUs (AMD EPYC).", "r²SCAN+U single point (36 atoms, 90 k-points, spin-polarised): 3.1 min on 16 vCPUs (AMD EPYC).", "Together these used 89 vCPU-minutes."]}}